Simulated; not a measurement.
{"formula": "TiGeSi", "space_group": "C2/c", "property": "vacancy", "of": {"defect": "Ge vacancy", "charge": 0}, "method": {"name": "r²SCAN supercell, relaxed in a fixed cell", "program": "dft", "known_error": "In 25 pure metals the vacancy's energy was 0.3 eV from the measured one on average and up to 1.1 eV off; no alloy or metallic compound was checked, and of magnetic compounds only two oxides, whose O vacancies were 0.3 and 0.9 eV too high."}, "notes": ["It is in a supercell of 48 atoms that repeats every 9.8 Å."], "caution": "Some of these results are doubtful; see the notes after them.", "structure": {"cell": {"a": 4.901, "b": 8.438, "c": 4.963, "beta": 119.43}, "sites": [["Ti", "4e", 0, 0.1237, 0.25], ["Ge", "4e", 0, 0.7927, 0.25], ["Si", "4e", 0, 0.4634, 0.25]], "relaxed_in": "r²SCAN", "starting_structure": "an ordered model of a disordered alloy, made by putting other elements into a structure from the Materials Project or the Crystallography Open Database and relaxing it with the learned potential PET-OMat"}, "values": {"formation_energy_with_its_atom_put_in_its_element_eV": 1.75, "the_same_with_no_atom_moved_eV": 2.06, "element_as": "Ge (space group Fd-3m)", "change_of_net_moment_muB": 0.0}, "ground_state": {"method": "r²SCAN", "program": "dft", "energy_above_hull_meV_per_atom": 96, "magnetic_order": "none"}, "notes_on_the_results": {"notes": ["Relaxing moves the nearest atoms: 5 Ti by 0.02 Å outwards on average; 2 Ge by 0.14 Å inwards on average; 3 Si by 0.15 Å inwards on average.", "A learned potential (PET-OMat) gave DFT its first guess, and found no other low minimum by pushing the atoms around this vacancy.", "The crystal lies above a mixture that has elemental Ge, so Ge's chemical potential in it may be above the element's, which would raise the energy by as much.", "The remaining notes are on the crystal's structure and ground state.", "Another structure of this formula, one from Alexandria in space group Cmcm, lies 40 meV per atom below the crystal."]}, "run_times": {"this_property": ["The learned potential PET-OMat, relaxations of a supercell with a vacancy (47 atoms, 1 defect position): 32 s on 16 vCPUs (Intel Xeon).", "r²SCAN relaxation in a fixed cell, 2 runs (3×3×3 k-mesh): 32 s (48 atoms, 5 steps) and 37 s (47 atoms, 4 steps) on 16 vCPUs (AMD EPYC).", "r²SCAN single point, 5 runs: from 12 s (6 atoms, 1,536 k-points) to 2.0 min (47 atoms, 192 k-points) on 16 vCPUs (AMD EPYC), summing to 4.4 min.", "r²SCAN single point (6 atoms, 216 k-points): 7 s on 4 vCPUs (AMD EPYC).", "Together these used 98 vCPU-minutes.", "Its runs, timed or not, include those on the perfect crystal, but not any shared ones behind its element's energy."]}}